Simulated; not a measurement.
{"defect": "Sc in place of Al", "place": "0.4 Å into the amorphous In₃GaZn₂O₈ from interface 1, amorphous In₃GaZn₂O₈ under amorphous Al₂O₃", "stack": "amorphous Al₂O₃ on amorphous In₃GaZn₂O₈", "series": ["an impurity on one Al site of amorphous Al₂O₃ (at atom Al179) in a stack of amorphous Al₂O₃ on amorphous In₃GaZn₂O₈, by its element"], "model": "The clean cell has 270 atoms and is 11.0 × 11.0 Å in the plane. It repeats 15 Å of amorphous In₃GaZn₂O₈ and 12 Å of amorphous Al₂O₃, with no vacuum. The periodic stack has 15 Å of amorphous In₃GaZn₂O₈ and 12 Å of amorphous Al₂O₃, with two abrupt interfaces and no hydrogen. Both glasses were melted and quenched together, with walls to keep their cations from mixing, on the learned potential NEP89, and then annealed on the learned potential PET-MAD, while a restraint kept the layers from polarising along the normal. This one was chosen from 8 that r²SCAN relaxed, by their energies, gaps, built-in fields and odd coordinations. It was quenched as InGaZnO₄, and In then replaced half of the Ga, evenly in depth and on the sites with more neighbours. r²SCAN aged it by keeping whichever of 882 local disturbances lowered it, and relaxed its atoms and its period at a fixed area. The glass rearranged on that replacement, with atoms moving by up to 2.1 Å, so a site may have other neighbours than in the InGaZnO₄ stack. It is one model of many possible local structures.", "method": "Plane-wave PAW DFT in our DFT code, with waves that fade out about a cutoff of 510 eV and end at 561, the one k-point (¼, ¼, ¼) and 0.01 eV of Gaussian smearing. The meta-GGA r²SCAN and the screened hybrid HSE06 each relaxed all the atoms, at a fixed lattice. The learned potential PET-MAD, which knows no charge, relaxed 40 starts near this site and proposed 7 forms. Rough neutral single points, and then the relaxed states' orbitals, suggested which charges could be stable with the Fermi level between about -0.1 and 3.9 eV on HSE06's scale below. No charge past ±4 was tried, nor past ±2 in a cell that differs from the clean one only by an O atom or an added H. r²SCAN relaxed the likeliest forms, and some that were built by rule, with the charge 0 or −1. In each charge that it held, it also relaxed any new form among the lowest two that another learned potential found from those forms and 32 or more distortions. That search had two rounds, whose starts and forms are counted together, repeats included. The second had more and other distortions, and handed up to twice as many forms to r²SCAN. HSE06 relaxed the lowest of them and further starts, with the charge 0 or −1. Each charge's lowest state was then solved again, in every functional, with a free spin and a search for lower electronic states. A charge counts only if it stays at the defect. Its periodic images are removed by this study's own solution of Komsa and Pasquarello's model, with a Gaussian charge and a fitted dipole between layers of calculated permittivity, lined up at the far atoms. As a check, HSE06 relaxed each state again in a cell of twice the area, without that search. A layer's band edges are calculated apart, in the same functional on a k-mesh, and lined up by the potential at its inner atoms. They are the bulk material's, and lack a thin layer's confinement, though a monolayer's are those of the lone sheet. A crystal's have r²SCAN's shift from spin–orbit coupling, which nothing else has, and a glass's lie in the tails of its bands. No energy has vibrations or temperature.", "known_errors": "Against 10 measured levels of dangling bonds at Si and SiC under SiO₂, HSE06 was 0.58 eV off on average (28% of the gap). That failed our check, as it did no better between like cases than predicting no change. On Si its +1/0 levels were on average 0.31 eV too low (28%), and its 0/−1 levels 0.13 eV too high (12%). On SiC those of a C adatom over a second-layer C, which may not be the measured centre, were 2.01 eV too high (62%). Against 46 measured levels of main-group defects in bulk crystals, placed in the middle of such stacks' channels, HSE06 gave a value for 43, and was 0.13 eV off on average (7% of the gap). That missed our marks, but beat predicting no change between like cases. Against 24 measured levels of transition metals placed likewise, HSE06 was 0.18 eV off on average (13% of the gap). That passed our check. Against 9 measured levels in insulators, which are less surely assigned, HSE06 gave a value for 7, and was 0.54 eV off on average (8% of the insulator's calculated gap), mostly too low. That missed our marks, but beat predicting no change between like cases. Against 36 measured valence offsets at insulators, HSE06 was 0.73 eV off on average (36% of their size), mostly too low. That missed our marks, but beat predicting no change between like cases. HSE06's isotropic hyperfine couplings were a median of 22% from 9 measured ones. That missed our marks, but beat predicting no change between like cases. A 4×4 k-mesh moved r²SCAN's formation energies of seven defects by up to 0.03 eV (about 1%) in a stack on Si that is 12 Å wide, and a Si vacancy's by 0.18 eV (about 5%) in one of 11 Å. The search for forms had one round unless the method says two, and it can miss a lower one, above all in a glass. After one round, a harder search put some charge over 0.1 eV lower in r²SCAN in 18 of 70 random defects, by 0.55 eV on average (19% of those formation energies) and up to 1.3. After two, a third round did so in 8 of 50 others, by 0.47 eV on average (23% of those formation energies) and up to 1.0. A state with fewer than two unpaired electrons had our DFT code's light search for lower electronic states, and its standard one lowered none of 180 such states. In 139 defects, VASP's r²SCAN levels on the same structures differed by 0.02 eV on average (0.8% of the first layer's HSE06 gap).", "notes": ["None of the other charges that were tried gave HSE06 a deep level in that range. This cell can't show a shallow level.", "In HSE06 the valence band of amorphous Al₂O₃ reaches into the gap of amorphous In₃GaZn₂O₈, to 0.17 eV, so a level or a Fermi level under that lies in that band."], "conventions": "Edges, levels and orbitals count from each functional's own valence edge of amorphous In₃GaZn₂O₈, where that layer comes nearest to the defect. A formation energy has the Fermi level there, and exchanges atoms with hcp Sc and fcc Al. A solid element has its r²SCAN structure, a dense k-mesh, and no spin unless it's Cr, Mn, Fe, Co or Ni. A hybrid's energy for a metal is a doubtful zero, as the program often warned there of an unstable state, and its search lowered Co and Ni by 0.1 to 0.3 eV an atom. Atoms keep their numbers in the clean stack. The near atoms' places count from the defect's centre, with z across the layers. Each is at its periodic image nearest that, so a bond may cross the cell's edge. An IAO charge is an atom's charge in our DFT code's intrinsic atomic orbitals.", "the_site_in_the_clean_stack_in_HSE06": {"atoms": [{"atom": "Al179", "bonds_angstrom": ["O 1.762", "O 1.816", "O 1.844", "O 1.869", "O 2.092"], "iao_charge": 1.27}]}, "band_edges_eV": {"HSE06": {"amorphous In₃GaZn₂O₈": {"valence": 0.0, "conduction": 2.26}, "amorphous Al₂O₃": {"valence": 0.17, "conduction": 5.61}}, "HISS": {"amorphous In₃GaZn₂O₈": {"valence": 0.0, "conduction": 3.19}, "amorphous Al₂O₃": {"valence": 0.08, "conduction": 6.59}}, "TASK": {"amorphous In₃GaZn₂O₈": {"valence": 0.0, "conduction": 2.07}, "amorphous Al₂O₃": {"valence": 0.05, "conduction": 6.17}}, "r²SCAN": {"amorphous In₃GaZn₂O₈": {"valence": 0.0, "conduction": 1.18}, "amorphous Al₂O₃": {"valence": 0.16, "conduction": 4.53}}}, "lowest held charges as the Fermi level rises through the gap of amorphous In₃GaZn₂O₈": {"HSE06": ["0"], "HISS": ["0"], "TASK": ["0"], "r²SCAN": ["0"]}, "charge_states": [{"charge": "0", "formation_energy_eV": {"HSE06": -1.16, "HISS": -1.23, "r²SCAN": -1.12}, "in_HSE06": {"net_spin_moment_mu_B": 0, "atoms": [{"atom": "Sc271", "bonds_angstrom": {"O112": 1.926, "O106": 1.996, "O216": 2.028, "O62": 2.076, "O134": 2.216}, "iao_charge": 1.37}], "new_bonds_angstrom": {"O62–Sc271": 2.08, "O106–Sc271": 2.0, "O112–Sc271": 1.93, "O134–Sc271": 2.22, "O216–Sc271": 2.03}, "largest_move_of_a_host_atom_angstrom": {"within 5 Å": 0.25, "beyond": 0.12}, "included_correction_for_periodic_images_eV": 0.0, "near_atoms_angstrom": {"Sc271": [0.0, 0.0, 0.0], "O112": [0.47, 0.34, -1.84], "O106": [0.15, -1.98, 0.16], "O216": [-1.98, -0.42, 0.03], "O62": [-0.24, 1.67, 1.2], "O134": [1.99, 0.33, 0.92], "Ga11": [-1.67, -2.26, -0.01], "Al182": [1.45, 1.83, 1.8], "Zn59": [0.35, 2.25, -2.13], "In31": [1.82, -1.29, -2.45], "Al192": [-1.77, 1.71, 2.23], "Al149": [3.46, 0.06, -0.03], "O215": [-1.76, 0.01, 2.99], "O84": [1.18, 3.39, -0.73], "In25": [1.65, -3.14, 0.99], "O130": [3.31, -0.15, -1.75], "O210": [1.37, 1.01, 3.36]}}, "change of HSE06's formation energy in a cell of twice the area, eV": 0.0, "higher_forms_without_the_electronic_search": {"r²SCAN": [{"eV_higher": 0.47, "net_spin_moment_mu_B": 0, "new_bonds_angstrom": {"Ga11–O264": 1.88, "Zn44–O104": 2.11, "O62–Sc271": 2.12, "O106–Sc271": 2.01, "O112–Sc271": 1.94, "O134–Sc271": 2.26, "Al192–O216": 1.87, "O216–Sc271": 1.99}, "broken_bonds_angstrom": {"Ga11–O216": 3.45, "Zn44–O264": 2.72, "O98–Al192": 2.48}}, {"eV_higher": 0.51, "net_spin_moment_mu_B": 0, "new_bonds_angstrom": {"Ga11–O264": 1.89, "Zn44–O104": 2.1, "O62–Sc271": 2.08, "O98–Al182": 2.12, "O106–Sc271": 2.04, "O112–Sc271": 1.95, "O115–Al182": 1.91, "O134–Al171": 1.91, "O134–Sc271": 2.13, "Al156–O210": 2.17, "Al192–O216": 1.84, "O216–Sc271": 2.03}, "broken_bonds_angstrom": {"Ga11–O216": 3.3, "Zn44–O264": 2.82, "O98–Al192": 2.52, "O134–Al182": 3.15}}, {"eV_higher": 1.04, "net_spin_moment_mu_B": 0, "new_bonds_angstrom": {"In14–O62": 2.25, "O62–Sc271": 1.98, "O82–Al182": 1.86, "O106–Sc271": 2.06, "O112–Sc271": 1.96, "O134–Sc271": 2.14, "O216–Sc271": 2.11}, "broken_bonds_angstrom": {"O62–Al182": 3.3, "O82–Al171": 2.76, "O82–Al176": 2.59, "Al176–O228": 2.48}}]}}], "to_add_to_HSE06's_formation_energies_eV": {"with Al from amorphous Al₂O₃ that is in equilibrium with the element O": -7.49}, "charges_tried_and_not_held": {"HSE06": {"−1": "an electron lay in the stack's own empty states, wholly or in part"}, "r²SCAN": {"−1": "an electron lay in the stack's own empty states, wholly or in part"}}, "agreement_of_the_functionals": {"formation_energies_of_one_sign": "1 of 1"}, "run_times": ["r²SCAN relaxation in our DFT code (270 atoms): 64 s on 16 vCPUs (AMD EPYC).", "search of the defect's forms with the learned potential PET-MAD, 2 runs (270 atoms): 184 to 251 s each on 16 vCPUs (AMD EPYC, Intel Xeon).", "r²SCAN single point with a search for lower states in our DFT code (270 atoms): 129 s on 16 vCPUs (AMD EPYC).", "r²SCAN rough single points on the proposed forms in our DFT code, 2 runs (270 atoms): 121 to 215 s each on 16 vCPUs (AMD EPYC 9755).", "r²SCAN relaxation in our DFT code, 7 runs (270 atoms): 14 to 18 s each on one H100.", "relaxations with a learned potential, and not DFT, 2 runs (270 atoms): 10 to 14 s each on one shared H100.", "r²SCAN single point with a search for lower states in our DFT code (270 atoms): 15 s on one H100.", "HSE06 relaxation in our DFT code, 2 runs (270 to 540 atoms): 25 to 32 s each on one H200.", "HSE06 single point with a search for lower states in our DFT code (270 atoms): 598 s on 32 vCPUs (AMD EPYC).", "HSE06 relaxation in our DFT code, 3 runs (270 to 540 atoms): 21 to 44 s each on one H100.", "HSE06 single point with a search for lower states in our DFT code (270 atoms): 39 s on one H100.", "HISS single point with a search for lower states in our DFT code (270 atoms): 58 s on one H100.", "HISS single point with a search for lower states in our DFT code (270 atoms): 909 s on 32 vCPUs (Intel Xeon).", "TASK single point with a search for lower states in our DFT code (270 atoms): 15 s on one H100.", "TASK single point with a search for lower states in our DFT code (270 atoms): 136 s on 16 vCPUs (AMD EPYC)."]}